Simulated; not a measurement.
{"formula": "CoAl", "space_group": "Pm-3m", "property": "the elastic constants, and the bulk, shear and Young's moduli", "method": {"name": "small strains, starting from the crystal as relaxed in revTPSS", "program": "VASP 6.6.1", "run_in": "revTPSS", "as_run": ["VASP strained the relaxed crystal, in revTPSS."], "in_general": "The cell is strained slightly along each independent direction, its atoms are relaxed, and the elastic constants are read from the stresses, in the ground state's own method and magnetic order. The moduli are Hill's means for a dense polycrystal at 0 K. They say how a perfect crystal gives at first, and nothing of when it yields or breaks. Our DFT code, VASP or ABINIT gives the forces and stresses, and our own scripts fit the constants to them. Outside our DFT code they also relax the atoms, and they correct VASP's stress for its cutoff."}, "notes": ["VASP strained the relaxed crystal, in revTPSS."], "values": {"bulk_modulus_in_GPa": 199, "shear_modulus_in_GPa": 136, "Young's_modulus_in_GPa": 333}, "structure": {"cell": {"a": 2.821}, "sites": [["Co", "1a", 0, 0, 0], ["Al", "1b", 0.5, 0.5, 0.5]], "relaxed_in": "revTPSS", "starting_structure": "a calculated one from the Open Quantum Materials Database"}, "notes_on_the_results": {"notes": ["Elastic constants in GPa (atoms relaxed under strains of about 2%): C₁₁ = 340, C₁₂ = 129, C₄₄ = 162.", "A polycrystal, by Hill's mean: bulk modulus 199 GPa, shear modulus 136 GPa, Young's modulus 333 GPa, Poisson's ratio 0.22."]}, "run_times": {"this_calculation": ["The learned potential PET-OMat, finite-difference Hessian to precondition DFT's relaxation, 2 runs (2 atoms): 1 s each on 4 vCPUs (Intel Xeon).", "VASP, revTPSS relaxation in a fixed cell for the elastic constants, 2 runs (2 atoms, 29×29×29 k-mesh, 1 step): 9.2 to 9.3 min each on 16 vCPUs (AMD EPYC).", "Together these used 4.9 vCPU-hours."]}}